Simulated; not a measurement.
{"formula": "Al2BiSb", "space_group": "I-42d", "property": "point defect", "of": {"defect": "Sb vacancy"}, "method": {"name": "r²SCAN+rVV10 supercell at one k-point, searched from several starting structures in PBEsol, corrected for its size, and set against HSE06's band edges", "program": "VASP 6.6.1, with our DFT code for the band edges and the permittivity, and pydefect 0.10.1 for the correction", "known_error": "Seven anion vacancies' levels were 0.6 eV from measured ones on average; formation energies were 0.5 eV off for Schottky and Frenkel pairs, nearly all in halides, and a like calculation of neutral oxygen vacancies was 0.8 eV off."}, "notes": ["Charges from +3 to −3 were calculated, in a supercell of 48 atoms whose images lie 11.7 Å apart. There, at one mean-value k-point, away from Γ, VASP relaxed 19 defect structures with PBEsol, and then, with r²SCAN+rVV10, the best at each charge that the defect held. A relaxation stops, often at its first step in the second functional, once it is predicted to gain under 4 meV more in the first or 8 meV in the second, and that gain is counted. One that runs out of steps may have up to 50 meV left. The size correction (after Kumagai and Oba) uses a static permittivity of 13.4.", "The remaining notes are on the crystal's structure and ground state.", "The ground state's two gaps alone don't show whether spin–orbit coupling has inverted the bands.", "Without spin–orbit coupling, the gap in r²SCAN+rVV10 of a compound of Pb, Bi or Po can be far wider than the real one, as it is in PbTe and Bi₂Te₃.", "With spin–orbit coupling a gap in r²SCAN+rVV10 is usually too narrow, unless the bands are inverted, so it needn't be nearer the real one than the gap without."], "caution": "Some of these results are doubtful; see the notes after them.", "values": {"host_band_gap_eV": 1.26, "stable_charges": [1, -1, -2, -3], "transition_levels": [{"charges": "+1/-1", "above_valence_band_eV": 0.39, "below_conduction_band_eV": 0.88}, {"charges": "-1/-2", "above_valence_band_eV": 1.08, "below_conduction_band_eV": 0.18}, {"charges": "-2/-3", "above_valence_band_eV": 1.15, "below_conduction_band_eV": 0.11}], "formation_energy_with_fermi_level_at_valence_band_top_eV": {"+3": 3.21, "+2": 3.1, "+1": 2.68, "0": 3.33, "-1": 3.46, "-2": 4.54, "-3": 5.7}, "formation_energy_with_fermi_level_in_mid_gap_eV": 2.83, "growth_for_these_energies": {"favours_the_defect": "most", "chemical_potentials_from_elements_at_0_K_eV": {"Sb": -0.47}, "in_equilibrium_with": ["the phases into which the crystal would decompose, in its place", "elemental Al", "solid AlSb from the Materials Project"]}, "unpaired_electrons": {"+1": 0, "-1": 0, "-2": 1, "-3": 0}, "capture_of_a_carrier": {"charge_before": 0, "captures": "hole", "zero_phonon_line_eV": 0.64, "relaxation_energy_eV": 0.4, "mean_phonon_energy_meV": 8, "huang_rhys_factor": 49.5, "classical_barrier_to_nonradiative_capture_eV": 0.04, "emission_peak_if_radiative_eV": null, "emission_width_at_300_K_eV": null}}, "structure": {"cell": {"a": 6.247, "c": 12.489}, "sites": [["Al", "8d", 0.2591, 0.25, 0.125], ["Bi", "4a", 0, 0, 0], ["Sb", "4b", 0, 0, 0.5]], "relaxed_in": "r²SCAN+rVV10", "starting_structure": "a calculated one from the Alexandria database"}, "ground_state": {"method": "r²SCAN+rVV10", "program": "our DFT code", "energy_above_hull_meV_per_atom": 14, "magnetic_order": "none"}, "notes_on_the_results": {"notes": ["Aligned by the mean electrostatic potential, HSE06's valence-band top lies 0.19 eV below r²SCAN+rVV10's, and its conduction-band bottom 0.01 eV below r²SCAN+rVV10's, whose gap is 1.08 eV with the supercell's settings. These values leave out spin–orbit coupling, which narrows the ground state's gap by 0.39 eV. Unless it is said below, a deep level stays put while those edges move, so its depth changes by that edge's shift.", "The level (+1/−1) takes more than one electron at once (negative U), and there the charge 0 lies 0.25 eV higher.", "At a charge of +1, its 4 nearest Al (at first 2.67 Å away) move by up to 0.3 Å outwards and 0.6 Å inwards. At a charge of −1, its 4 nearest Al (at first 2.67 Å away) move about 0.5 Å inwards. At a charge of −2, with one unpaired electron and 56% of the atoms' spin on three Al, two Bi and one Sb, one Al atom nearby moves 1.4 Å towards the site, and then has 3 Al at 2.71 to 3.00 Å, 1 Sb at 2.94 Å and 2 Bi at 3.14 to 3.23 Å, while one other Al atom moves 0.7 Å towards the site. At a charge of −3, one Al atom nearby moves 1.1 Å towards the site, and then has 3 Al at 2.72 to 3.16 Å, 1 Sb at 2.82 Å and 2 Bi at 3.12 Å, while 3 other Al atoms move 0.8 Å towards the site.", "At a charge of +3 it or the atoms near it can rearrange, but the best such structure that was found misses being stable by 0.52 eV where it comes nearest: its 4 nearest Al (at first 2.67 Å away) move about 0.55 Å outwards.", "These energies put the crystal 14 meV per atom above its competing phases of other formulas, which is within the functional's error, so it is taken as level with them, which narrows the chemical potentials' range or fixes them.", "At a charge of 0 the defect can capture a hole from the valence-band top, which frees 0.64 eV. The atoms then move, by 10.2 amu^½ Å in mass-weighted distance, and give 0.40 eV to phonons, so the emission peaks at 0.24 eV. By the forces that set off that motion, the phonons' mean energy is 8 meV, and so the Huang–Rhys factor is 49. That makes the band 0.13 eV wide at half its height in the cold, and 0.34 eV at 300 K. The two states' parabolas cross 0.04 eV up, which is the classical barrier to capture without light. Any error in HSE06's gap passes into these energies. This capture is at the level (+1/0), 0.64 eV above the valence-band top and 0.62 eV below the conduction-band bottom. That isn't among the levels above, since the state at a charge of 0 misses being stable by 0.25 eV where it comes nearest. In that state, with one unpaired electron, its 4 nearest Al (at first 2.67 Å away) move about 0.5 Å inwards. Stiff modes rule the phonons' mean energy, so the Huang–Rhys factor is a lower bound. By these energies so much of what the capture frees goes to phonons that it would hardly give light, so its peak and width are only for information. In our tests in GaN, this method's emission peaks were 0.15 to 0.9 eV too low.", "That near the conduction-band bottom, and at so high a charge, (−1/−2) and (−2/−3) may not lie in the gap at all, given the error of the correction for the cell's size.", "The size correction reaches 1.6 eV, so the energy at a charge of −3 is less sure. The charge −2 is stable by only 0.03 eV, which is within this method's error, so it may not be stable at all. Only the nearest neighbours are listed, so longer bonds may be left out."]}, "run_times": {"this_property": ["Our DFT code, r²SCAN single point, 2 runs (8 atoms): 5 s (36 k-points) and 8 s (147 k-points) on 4 vCPUs (AMD EPYC).", "Our DFT code, r²SCAN single point with band energies, 2 runs (8 atoms, 36 k-points): 6 s (bands at 14 k-points) and 10 s (bands at 49 k-points) on 4 vCPUs (AMD EPYC).", "Our DFT code, HSE06 single point with band energies (8 atoms, 75 k-points, bands at 3 k-points): 60 s on 16 vCPUs (AMD EPYC).", "Our DFT code, r²SCAN single point with band energies (8 atoms, 75 k-points, bands at 4 k-points): 6 s on 4 vCPUs (AMD EPYC).", "Our DFT code, r²SCAN DFPT Γ-point phonons, permittivity and Born charges with their ground state (8 atoms, 5×5×5 k-mesh, 9×9×9 k-mesh for the density and further k-points of its own for the field's response): 75 s on 16 vCPUs (AMD EPYC).", "pydefect, finite-size charge corrections, 24 runs: 2 to 4 s each on 4 vCPUs, summing to 57 s.", "Its runs, timed or not, include those on the perfect crystal, and any on an element, but not those behind its hull of competing phases."]}}